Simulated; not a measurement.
{"formula": "LaRuZn4", "space_group": "Pmma", "property": "electric field gradients and quadrupole couplings", "method": {"name": "r²SCAN", "program": "dft", "known_error": "In our tests on 74 crystals, 83 quadrupole couplings of various elements lay typically 10% from the measured ones, and within 25% four times in five, though small ones can be far off."}, "notes": ["The gradients are for atoms at rest. Vzz is the tensor's principal value of largest size. A coupling is the size of eQVzz/h, for the isotope's tabulated quadrupole moment Q (Stone, IAEA, INDC(NDS)-0833, 2021). A site's number counts its element's sites in the structure's order."], "caution": "Some of these results are doubtful; see the notes after them.", "structure": {"cell": {"a": 7.934, "b": 4.108, "c": 6.731}, "sites": [["La", "2e", 0.25, 0, 0.4077], ["Ru", "2e", 0.25, 0, 0.7748], ["Zn", "2a", 0, 0, 0], ["Zn", "2f", 0.25, 0.5, 0.034], ["Zn", "4j", 0.0479, 0.5, 0.7214]], "relaxed_in": "r²SCAN", "starting_structure": "a calculated one from the Alexandria database"}, "values": {"sites": {"La": {"Vzz_1e21_V_per_m2": 17.0, "asymmetry": 0.17, "Vzz_axis": "along c (towards a neighbouring Ru)", "isotope": "139La", "quadrupole_coupling_size_MHz": 84.8, "highest_NQR_line_MHz": 18.1}, "Ru": {"Vzz_1e21_V_per_m2": 12.5, "asymmetry": 0.64, "isotope": "101Ru", "quadrupole_coupling_size_MHz": 139, "highest_NQR_line_MHz": 39.1}, "Zn1": {"Vzz_1e21_V_per_m2": -11.4, "asymmetry": 0.24, "isotope": "67Zn", "quadrupole_coupling_size_MHz": 33.7, "highest_NQR_line_MHz": 9.98}, "Zn2": {"Vzz_1e21_V_per_m2": 5.15, "asymmetry": 0.69, "isotope": "67Zn", "quadrupole_coupling_size_MHz": 15.2, "highest_NQR_line_MHz": 4.23}, "Zn3": {"Vzz_1e21_V_per_m2": 5.08, "asymmetry": 0.45, "isotope": "67Zn", "quadrupole_coupling_size_MHz": 15.0, "highest_NQR_line_MHz": 4.33}}}, "ground_state": {"method": "r²SCAN", "program": "dft", "energy_above_hull_meV_per_atom": 43, "magnetic_order": "none"}, "notes_on_the_results": {"notes": ["At Ru, Zn1, Zn2 and Zn3, a coarser mesh of k-points may change the gradient by up to a quarter, or by 0.04 × 10²¹ V/m² where it is small."]}, "run_times": {"this_property": ["r²SCAN single point with electric field gradients, 2 runs (12 atoms): 13 s (420 k-points) and 22 s (840 k-points) on 16 vCPUs (AMD EPYC)."]}}